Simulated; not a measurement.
{"formula": "CsI", "space_group": "Pm-3m", "property": "sound speeds, the Debye temperature, and rough estimates of the thermal conductivity", "method": {"name": "Christoffel's equation for sound, starting from the crystal as relaxed in rev-vdW-DF2", "program": "VASP 6.6.1", "run_in": "rev-vdW-DF2", "by_quantity": ["Debye temperature, longitudinal speed of sound, transverse speed of sound: rev-vdW-DF2, from the elastic constants"], "in_general": "The elastic constants, from strained cells in the ground state's own method, give the speeds and the Debye temperature. Cahill's model gives the conductivity of a glass, and Slack's formula a rough one for the crystal, with no scattering calculated and the anharmonicity guessed from Poisson's ratio. In our test on 51 measured crystals, with r²SCAN's elastic constants, Slack's was typically off by a factor of 2.6, either way. The ground state's own program gives the stresses. Our own scripts fit the elastic constants to them, and apply the published formulas."}, "values": {"longitudinal_sound_speed_of_a_polycrystal_in_km/s": 2.32, "shear_sound_speed_of_a_polycrystal_in_km/s": 1.36, "Debye_mean_of_the_sound_speeds_in_km/s": 1.51, "highest_sound_speed_in_any_direction_in_km/s": 2.35, "lowest_sound_speed_in_any_direction_in_km/s": 1.34, "acoustic_impedance_of_a_polycrystal_in_MRayl": 10.7, "Debye_temperature_from_the_elastic_constants_in_K": 125, "least_lattice_thermal_conductivity_at_300_K_by_Cahill's_model_in_W/(m_K)": 0.21, "lattice_thermal_conductivity_at_300_K_by_Slack's_formula_in_W/(m_K)": 3.0}, "structure": {"cell": {"a": 4.537}, "sites": [["Cs", "1a", 0, 0, 0], ["I", "1b", 0.5, 0.5, 0.5]], "relaxed_in": "rev-vdW-DF2", "starting_structure": "a measured one from the Crystallography Open Database"}, "notes_on_the_results": {"notes": ["Sound, from the elastic constants by VASP's rev-vdW-DF2: in a polycrystal 2.32 km/s lengthwise and 1.36 in shear, from a bulk modulus of 13.4 GPa, a shear modulus of 8.6 GPa and a density of 4.62 g/cm³. Its acoustic impedance is 10.7 MRayl.", "The three waves' speeds in km/s are 2.35, 1.34 and 1.34 along a. Over all directions they range from 1.34 to 2.35.", "Debye temperature: 125 K, from a mean speed of 1.51 km/s, which is over the single crystal's directions and weights the slowest waves most.", "Cahill's model gives 0.21 W/(m K) at 300 K for the conductivity that its lattice would have as a glass, which is roughly the least that it could have.", "Slack's formula gives 3 W/(m K) at 300 K, for 2 atoms in the primitive cell and a Grüneisen parameter of 1.44, which is only guessed from Poisson's ratio, 0.24. No scattering of phonons was calculated."]}, "run_times": {"this_calculation": ["The learned potential PET-OMat, finite-difference Hessian to precondition DFT's relaxation, 2 runs (2 atoms): 1 s each on 4 vCPUs (AMD EPYC).", "VASP, rev-vdW-DF2 relaxation in a fixed cell for the elastic constants, 2 runs (2 atoms, 256 k-points, 1 step): 22 to 31 s each on 16 vCPUs.", "Together these used 14 vCPU-minutes."]}}